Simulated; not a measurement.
{"formula": "C20H32Cl2MnN4O12", "space_group": "P-1", "property": "electric field gradients and quadrupole couplings", "method": {"name": "r²SCAN+rVV10", "program": "dft", "known_error": "In our tests on 74 crystals, none a known magnet or with a U, 83 quadrupole couplings lay typically 10% from the measured ones, but small ones can be far off, and in four salts with nearly degenerate d orbitals Fe's Mössbauer splittings were mostly 1.6 to 3 times too large."}, "notes": ["The gradients are for atoms at rest. Vzz is the tensor's principal value of largest size. A coupling is the size of eQVzz/h, for the isotope's tabulated quadrupole moment Q (Stone, IAEA, INDC(NDS)-0833, 2021). A site's number counts its element's sites in the structure's order.", "The gradients are those of the magnetic state, whose order, uneven filling of the orbitals or slight distortion can give a site a gradient or an asymmetry that the structure's symmetry forbids. Where it makes a site's atoms differ, the largest is given. An NQR line leaves out the hyperfine field of that order, which would split it.", "Our tests had no ²H, and no ¹⁴N in a molecule. Where water or a CH₃, NH₃ or NH₄ group turns, a measured coupling is an average, and can be far smaller.", "The remaining notes are on the crystal's structure and ground state.", "Without a U, the gap in r²SCAN+rVV10 of a compound with moments on an open d shell can be several times too narrow.", "r²SCAN+rVV10 can choose the wrong magnetic order, or give one to a crystal that really has none."], "caution": "Some of these results are doubtful; see the notes after them.", "structure": {"cell": {"a": 6.396, "b": 10.254, "c": 10.401, "alpha": 84.79, "beta": 74.57, "gamma": 89.92}, "sites": [["N", "2i", 0.2074, 0.692, 0.5842], ["N", "2i", 0.3415, 0.0789, 0.3209], ["H", "2i", 0.1218, 0.593, 0.7743], ["H", "2i", 0.1387, 0.824, 0.7876], ["H", "2i", 0.1541, 0.7599, 0.9298], ["H", "2i", 0.1108, 0.7882, 0.1468], ["H", "2i", 0.1669, 0.3757, 0.693], ["H", "2i", 0.1751, 0.9119, 0.2076], ["H", "2i", 0.2084, 0.1993, 0.6171], ["H", "2i", 0.2184, 0.4037, 0.9443], ["H", "2i", 0.2611, -0.0104, 0.5138], ["H", "2i", 0.297, 0.7788, 0.3905], ["H", "2i", 0.315, 0.1847, 0.9305], ["H", "2i", 0.3437, 0.5674, 0.29], ["H", "2i", 0.4276, 0.0568, 0.8758], ["H", "2i", 0.3689, 0.3956, 0.2151], ["H", "2i", 0.413, 0.1757, 0.1318], ["H", "2i", 0.4613, 0.3747, 0.9233], ["Mn", "1a", 0, 0, 0], ["C", "2i", 0.1719, 0.5804, 0.6685], ["C", "2i", 0.1972, 0.4597, 0.6192], ["C", "2i", 0.2559, 0.2025, 0.5089], ["C", "2i", 0.2593, 0.448, 0.4812], ["C", "2i", 0.2695, 0.6847, 0.4497], ["C", "2i", 0.2834, 0.084, 0.4553], ["C", "2i", 0.2866, 0.3206, 0.4261], ["C", "2i", 0.295, 0.5656, 0.3979], ["C", "2i", 0.3443, 0.3104, 0.2875], ["C", "2i", 0.3704, 0.1903, 0.2372], ["O", "2i", 0.0612, 0.875, 0.172], ["O", "2i", 0.1165, 0.8401, 0.8831], ["O", "2i", 0.1829, 0.8065, 0.6295], ["O", "2i", 0.3203, 0.089, 0.952], ["O", "2i", 0.3319, 0.3487, 0.8978], ["O", "2i", 0.3711, 0.9644, 0.2721], ["Cl", "2i", 0.2087, 0.6027, 0.0604]], "relaxed_in": "r²SCAN+rVV10", "starting_structure": "a measured one from the Crystallography Open Database"}, "values": {"sites": {"N1": {"Vzz_1e21_V_per_m2": 3.86, "asymmetry": 0.02, "isotope": "14N", "quadrupole_coupling_size_MHz": 1.91, "highest_NQR_line_MHz": 1.44}, "N2": {"Vzz_1e21_V_per_m2": 4.42, "asymmetry": 0.2, "isotope": "14N", "quadrupole_coupling_size_MHz": 2.18, "highest_NQR_line_MHz": 1.74}, "H1": {"Vzz_1e21_V_per_m2": 2.82, "asymmetry": 0.1, "isotope": "2H", "quadrupole_coupling_size_MHz": 0.195, "highest_NQR_line_MHz": 0.151}, "H2": {"Vzz_1e21_V_per_m2": 2.84, "asymmetry": 0.18, "isotope": "2H", "quadrupole_coupling_size_MHz": 0.196, "highest_NQR_line_MHz": 0.156}, "H3": {"Vzz_1e21_V_per_m2": 3.54, "asymmetry": 0.15, "isotope": "2H", "quadrupole_coupling_size_MHz": 0.245, "highest_NQR_line_MHz": 0.192}, "H4": {"Vzz_1e21_V_per_m2": 3.59, "asymmetry": 0.11, "isotope": "2H", "quadrupole_coupling_size_MHz": 0.248, "highest_NQR_line_MHz": 0.193}, "H5": {"Vzz_1e21_V_per_m2": 2.84, "asymmetry": 0.07, "isotope": "2H", "quadrupole_coupling_size_MHz": 0.197, "highest_NQR_line_MHz": 0.151}, "H6": {"Vzz_1e21_V_per_m2": 3.05, "asymmetry": 0.16, "isotope": "2H", "quadrupole_coupling_size_MHz": 0.211, "highest_NQR_line_MHz": 0.166}, "H7": {"Vzz_1e21_V_per_m2": 2.78, "asymmetry": 0.08, "isotope": "2H", "quadrupole_coupling_size_MHz": 0.192, "highest_NQR_line_MHz": 0.148}, "H8": {"Vzz_1e21_V_per_m2": 4.04, "asymmetry": 0.09, "isotope": "2H", "quadrupole_coupling_size_MHz": 0.279, "highest_NQR_line_MHz": 0.216}, "H9": {"Vzz_1e21_V_per_m2": 2.58, "asymmetry": 0.09, "isotope": "2H", "quadrupole_coupling_size_MHz": 0.178, "highest_NQR_line_MHz": 0.138}, "H10": {"Vzz_1e21_V_per_m2": 2.62, "asymmetry": 0.1, "isotope": "2H", "quadrupole_coupling_size_MHz": 0.181, "highest_NQR_line_MHz": 0.14}, "H11": {"Vzz_1e21_V_per_m2": 3.03, "asymmetry": 0.12, "isotope": "2H", "quadrupole_coupling_size_MHz": 0.209, "highest_NQR_line_MHz": 0.164}, "H12": {"Vzz_1e21_V_per_m2": 2.83, "asymmetry": 0.09, "isotope": "2H", "quadrupole_coupling_size_MHz": 0.196, "highest_NQR_line_MHz": 0.151}, "H13": {"Vzz_1e21_V_per_m2": 3.33, "asymmetry": 0.13, "isotope": "2H", "quadrupole_coupling_size_MHz": 0.23, "highest_NQR_line_MHz": 0.18}, "H14": {"Vzz_1e21_V_per_m2": 2.8, "asymmetry": 0.08, "isotope": "2H", "quadrupole_coupling_size_MHz": 0.194, "highest_NQR_line_MHz": 0.149}, "H15": {"Vzz_1e21_V_per_m2": 2.74, "asymmetry": 0.09, "isotope": "2H", "quadrupole_coupling_size_MHz": 0.189, "highest_NQR_line_MHz": 0.146}, "H16": {"Vzz_1e21_V_per_m2": 3.62, "asymmetry": 0.11, "isotope": "2H", "quadrupole_coupling_size_MHz": 0.25, "highest_NQR_line_MHz": 0.195}, "Mn": {"Vzz_1e21_V_per_m2": 2.55, "asymmetry": 0.74, "isotope": "55Mn", "quadrupole_coupling_size_MHz": 20.4, "highest_NQR_line_MHz": 5.63}, "C1": {"Vzz_1e21_V_per_m2": -2.78, "asymmetry": 0.04}, "C2": {"Vzz_1e21_V_per_m2": 3.18, "asymmetry": 0.17}, "C3": {"Vzz_1e21_V_per_m2": 2.99, "asymmetry": 0.18}, "C4": {"Vzz_1e21_V_per_m2": 2.42, "asymmetry": 0.39}, "C5": {"Vzz_1e21_V_per_m2": -3.07, "asymmetry": 0.09}, "C6": {"Vzz_1e21_V_per_m2": -3.26, "asymmetry": 0.28}, "C7": {"Vzz_1e21_V_per_m2": 2.73, "asymmetry": 0.33}, "C8": {"Vzz_1e21_V_per_m2": 3.27, "asymmetry": 0.19}, "C9": {"Vzz_1e21_V_per_m2": 2.88, "asymmetry": 0.15}, "C10": {"Vzz_1e21_V_per_m2": -3.13, "asymmetry": 0.28}, "O1": {"Vzz_1e21_V_per_m2": -12.9, "asymmetry": 0.81, "isotope": "17O", "quadrupole_coupling_size_MHz": 7.97, "highest_NQR_line_MHz": 2.18}, "O2": {"Vzz_1e21_V_per_m2": -13.8, "asymmetry": 0.66, "isotope": "17O", "quadrupole_coupling_size_MHz": 8.53, "highest_NQR_line_MHz": 2.39}, "O3": {"Vzz_1e21_V_per_m2": 25.4, "asymmetry": 0.37, "isotope": "17O", "quadrupole_coupling_size_MHz": 15.7, "highest_NQR_line_MHz": 4.6}, "O4": {"Vzz_1e21_V_per_m2": -12.2, "asymmetry": 0.8, "isotope": "17O", "quadrupole_coupling_size_MHz": 7.57, "highest_NQR_line_MHz": 2.07}, "O5": {"Vzz_1e21_V_per_m2": -13.9, "asymmetry": 0.83, "isotope": "17O", "quadrupole_coupling_size_MHz": 8.61, "highest_NQR_line_MHz": 2.34}, "O6": {"Vzz_1e21_V_per_m2": 26.1, "asymmetry": 0.38, "isotope": "17O", "quadrupole_coupling_size_MHz": 16.2, "highest_NQR_line_MHz": 4.72}, "Cl": {"Vzz_1e21_V_per_m2": -1.86, "asymmetry": 0.56, "Vzz_axis": "at 63° to the line to its nearest atom, an H", "isotope": "35Cl", "quadrupole_coupling_size_MHz": 3.68, "highest_NQR_line_MHz": 1.93}}}, "ground_state": {"method": "r²SCAN+rVV10", "program": "dft", "energy_above_hull_meV_per_atom": 245, "magnetic_order": "ferromagnetic", "kind_of_order_is_decided_in_this_method": false}, "notes_on_the_results": {"notes": ["By Löwdin's projections, Cl's p orbital along the axis of Vzz holds 1.92 electrons, and the two across it 1.87 each on average. These counts move charge from anions to cations, so they compare only between sites with like neighbours, and to about 0.03 electron. In our tests an imbalance of under 0.2 electron followed the gradient poorly.", "Where the asymmetry is near 1, Vzz's sign and axis say little.", "The remaining notes are on the crystal's structure and ground state.", "Its volume ends 7% smaller and its cell's a ends 6% shorter than in the measured structure from which it began. The calculation leaves out thermal and zero-point expansion.", "The magnetic order is undecided, since the lowest states are too close to rank with confidence."]}, "run_times": {"this_property": ["r²SCAN+rVV10 single point with electric field gradients (71 atoms, 72 k-points, spin-polarised): 4.8 min on 16 vCPUs (Intel Xeon).", "r²SCAN+rVV10 single point (71 atoms, 72 k-points, spin-polarised): 4.6 min on 16 vCPUs (Intel Xeon).", "Together these used 2.5 vCPU-hours."]}}